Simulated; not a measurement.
{"formula": "ScNi3", "space_group": "Pm-3m", "property": "plasma frequency and Fermi velocity", "method": {"name": "r²SCAN", "program": "The DFT code and BoltzTraP2 26.3.1", "known_error": "In our tests on 28 metals, its plasma frequencies missed the measured ones by 13% in the median and were mostly too high, most of all in the magnets Fe and FeSn, at 1.7 and 2.6 times the measured."}, "notes": ["BoltzTraP2 interpolated the bands from 168 irreducible k-points. The sums over the Fermi surface are at 300 K, without spin–orbit coupling. The plasma frequency is Drude's, unscreened. All electrons are taken to have one mean free path λ, which isn't calculated. Correlations that make electrons heavier are left out.", "These are the figures of the magnetic order that is given, and can change much with that order."], "caution": "The crystal's structure or ground state is in some doubt; see the notes after the results.", "values": {"plasma_frequency_eV": 4.01, "rms_fermi_velocity_1e5_m_per_s": 3.18, "resistivity_times_mean_free_path_1e-16_ohm_m2": 12.6, "spin_polarisation_of_current_percent": -5}, "structure": {"cell": {"a": 3.673}, "sites": [["Sc", "1a", 0, 0, 0], ["Ni", "3c", 0, 0.5, 0.5]], "relaxed_in": "r²SCAN", "starting_structure": "a calculated one from the Materials Project"}, "ground_state": {"method": "r²SCAN", "program": "dft", "energy_above_hull_meV_per_atom": 38, "magnetic_order": "ferromagnetic"}, "notes_on_the_results": {"notes": ["The mean plasma frequency is 2.76 eV for the majority spin and 2.91 eV for the minority spin, which add in squares. In these sums the two spins have 0.08 and 0.68 states per eV and atom, with root-mean-square velocities of 6.75 and 2.44 × 10⁵ m/s. With one relaxation time, the current's spin polarisation is 5%, in favour of the minority spin.", "The remaining notes are on the crystal's structure and ground state.", "The crystal lies 38 meV per atom above another structure of this formula, one built by analogy with a form of YNi₃, in space group R-3m.", "DFT often gives a metal weak moments that the real one lacks, so this one's may not be real."]}, "run_times": {"this_property": ["r²SCAN single point with band energies, 3 runs (4 atoms, 4,394 k-points, spin-polarised): from 15 s (bands at 70 k-points) to 52 s (bands at 320 k-points) on 4 vCPUs, summing to 84 s.", "BoltzTraP2, band interpolation and Boltzmann transport, 2 runs (4 atoms, 9 bands): 18 s (70 irreducible k-points) and 20 s (168 irreducible k-points) on 4 vCPUs (AMD EPYC).", "Together these used 8.1 vCPU-minutes."]}}